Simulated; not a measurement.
{"formula": "Sr2CaPt4Sb3", "space_group": "P-4m2", "property": "orbital make-up of the electronic states", "method": {"name": "r²SCAN, with Löwdin's projections of the states", "program": "our DFT code", "known_error": "In our tests on 61 crystals, our DFT code and VASP agreed within 0.05 eV on a centre and 1 point on a share nine times in ten, but another choice of orbitals often changes a share by 10 to 60% of itself, and typically moves a centre by 0.1 eV, or by 0.3 for an early metal's d and 0.7 for a metal's p."}, "notes": ["Our DFT code projects the states on free atoms' orbitals, made orthogonal by Löwdin's method, and our own script averages over energy, so counts and shares are approximate.", "A shell's centre is the mean energy of the middle 80% of its filled states, over all its element's atoms, and its marks are the means around their 10% and 90% points. Its count includes its share of the bonds, so a formally empty shell has one too.", "Energies are from the Fermi level, and states are counted down to −12 eV, or −17 for Sb 5s and Sb 5p. A shell may have gaps between its marks, so its centre is a mean and needn't be a level. Weight in a distant band can pull a mark far out, and the centre too.", "Densities of states are of both spins, and are converged to about 5%, except beside narrow peaks and in dips. Those at the Fermi level are averaged over about 0.1 eV, so beside a steep edge they take in its tail.", "The rest of the states lies in shells that aren't named, such as most elements' outer s, or in no orbital, as between the atoms. Most metals' empty p shells aren't projected on, so their neighbours' counts and shares take in part of that weight.", "The empty d shells of Sr and Ca are projected on for the shares, and not for the counts.", "The d shells of Sr and Ca are wide enough to take in part of the neighbours' states, so their weight at the Fermi level can be too high.", "These states are calculated without spin–orbit coupling, which would split Pt 5d and Sb 5p."], "structure": {"cell": {"a": 4.639, "c": 11.054}, "sites": [["Sr", "2g", 0, 0.5, 0.2702], ["Ca", "1a", 0, 0, 0], ["Pt", "1c", 0.5, 0.5, 0.5], ["Pt", "1d", 0, 0, 0.5], ["Pt", "2g", 0, 0.5, 0.8574], ["Sb", "1b", 0.5, 0.5, 0], ["Sb", "2g", 0, 0.5, 0.6227]], "relaxed_in": "r²SCAN", "starting_structure": "a calculated one from the Alexandria database"}, "values": {"filled_shells": {"Pt 5d": {"electrons_per_atom": 9.3, "centre_eV": -3.37, "lower_mark_eV": -5.0, "upper_mark_eV": -1.7}, "Sb 5s": {"electrons_per_atom": 1.7, "centre_eV": -10.15, "lower_mark_eV": -11.2, "upper_mark_eV": -4.3}, "Sb 5p": {"electrons_per_atom": 3.8, "centre_eV": -3.77, "lower_mark_eV": -6.0, "upper_mark_eV": -0.7}}, "states_at_the_fermi_level_per_eV_per_atom": 0.45, "mean_states_per_eV_per_atom_in_ranges_from_the_fermi_level": {"−1.5 to 0 eV": 0.51, "−0.3 to 0 eV": 0.42, "0 to 0.3 eV": 0.44, "0 to 1.5 eV": 0.39}, "shares_at_the_fermi_level_percent": {"Sb 5p": 30, "Pt 5d": 29, "Sr 4d": 18, "Ca 3d": 5, "Sb 5s": 3, "the rest": 16}, "states_at_the_fermi_level_per_eV_per_atom_of_its_element": {"Sr 4d": 0.39, "Ca 3d": 0.23, "Pt 5d": 0.32, "Sb 5s": 0.049, "Sb 5p": 0.44}}, "ground_state": {"method": "r²SCAN", "program": "our DFT code", "energy_above_hull_meV_per_atom": 88, "magnetic_order": "none"}, "notes_on_the_results": {"notes": ["Within 1.5 eV of the Fermi level the density of states, per eV and atom and averaged over about 0.1 eV, is highest (0.71) at −1.00 eV. It stays above half of that from −1.58 to +0.47 eV, which reaches beyond those 1.5 eV. Within 1.5 eV of the Fermi level it is lowest (0.29) at the upper end of that range."]}, "run_times": {"this_property": ["Our DFT code, r²SCAN single point with density of states, 2 runs (10 atoms, 256 k-points, 1,176-point k-mesh for the density of states): 28 to 86 s each on 16 vCPUs.", "Of these, the runs added for the analysis of the shells (methods run: r²SCAN) used 7.5 vCPU-minutes.", "Of these, the runs added for the analysis of the Fermi level (methods run: r²SCAN) used 23 vCPU-minutes.", "A calculation may also rest on runs that weren't added for it."]}}